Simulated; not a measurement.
{"formula": "Zn3In2O6", "space_group": "P2_1/m", "property": "band gap under pressure", "method": {"name": "r²SCAN, from cells of slightly less and more volume with the shape and atoms relaxed, at 0 K", "program": "dft", "known_error": "In our tests of r²SCAN on nine mostly stiff crystals without moments, the gap's dE/d ln V was on average 1.0 eV from the measured one and its dE/dP 7 meV per GPa, though a soft crystal's error per GPa can be many times that."}, "notes": ["The remaining notes are on the crystal's structure and ground state.", "The gap of an oxide of Zn, Cd, In or tetravalent Sn in r²SCAN is often half the real one."], "caution": "Some of these results are doubtful; see the notes after them.", "values": {"gap_slope_with_pressure_meV_per_GPa": null, "gap_slope_with_log_volume_eV": null, "least_direct_gap_slope_with_log_volume_eV": null, "hydrostatic_bulk_modulus_GPa": 136}, "structure": {"cell": {"a": 5.84, "b": 6.751, "c": 14.114, "beta": 97.89}, "sites": [["Zn", "2e", 0.2312, 0.25, 0.2131], ["Zn", "2e", 0.3548, 0.25, 0.5907], ["Zn", "4f", 0.1343, 0.0009, 0.4097], ["Zn", "4f", 0.2599, 0.5036, 0.7862], ["In", "2a", 0, 0, 0], ["In", "2e", 0.4984, 0.25, 0.9985], ["In", "2e", 0.6306, 0.25, 0.4019], ["In", "2e", 0.7533, 0.25, 0.7665], ["O", "2e", 0.1879, 0.25, 0.0725], ["O", "2e", 0.3001, 0.25, 0.4283], ["O", "2e", 0.3918, 0.25, 0.7465], ["O", "2e", 0.5768, 0.25, 0.2491], ["O", "2e", 0.6956, 0.25, 0.5986], ["O", "2e", 0.8061, 0.25, 0.9201], ["O", "4f", 0.0763, 0.0139, 0.2552], ["O", "4f", 0.1881, 0.0031, 0.5725], ["O", "4f", 0.308, 0.5031, 0.9268]], "relaxed_in": "r²SCAN", "starting_structure": "a calculated one from the Alexandria database"}, "ground_state": {"method": "r²SCAN", "program": "dft", "energy_above_hull_meV_per_atom": 40, "band_gap_eV": 1.21, "magnetic_order": "none"}, "notes_on_the_results": {"notes": ["With 2% less and more volume (steps of 0.02 in ln V), and the shape and atoms relaxed, the pressure changes by +2.86 and −2.59 GPa, which is a bulk modulus of 136 GPa. Each 1% of volume changes a by 0.13%, b by 0.13% and c by 0.73%, and the angles too.", "The r²SCAN gap changes by +45 meV when squeezed and by −31 meV when stretched. Those make no single slope. The squeezed side alone gives a dE/d ln V of −2.27 eV and the stretched side −1.54, and neither counts as a result.", "The least direct gap changes by +45 meV when squeezed and by −31 meV when stretched. Those make no single slope. The squeezed side alone gives a dE/d ln V of −2.25 eV and the stretched side −1.55, and neither counts as a result."]}, "run_times": {"this_property": ["r²SCAN relaxation in a fixed cell, 7 runs (44 atoms, 72 k-points): from 33 s (4 steps) to 55 s (6 steps) on 16 vCPUs (AMD EPYC), summing to 5.5 min.", "r²SCAN single point with band energies, 3 runs (44 atoms, 24 k-points, bands at 45 k-points): 17 to 30 s each on 16 vCPUs (AMD EPYC), summing to 67 s.", "Together these used 1.8 vCPU-hours."]}}